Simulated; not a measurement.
{"formula": "MnH2F6", "space_group": "C2/c", "property": "relaxed structure and formation energy", "method": {"name": "r²SCAN+U+rVV10 (U = 1.7 eV on Mn)", "program": "dft", "known_error": "On molecular and organic crystals with hydrogen in our tests, none with a Hubbard U, it put 14 formation energies 0.1 eV per atom below their measured enthalpies, and made volumes 5% too small, on average. Its competing phases and elements may have used any of our builds. Put on one zero, their energies agreed within 0.13 meV per atom in nine of ten, but about one magnetic run in fifty ended in another state."}, "notes": ["The hull is built from a list of measured and predicted phases of these elements, in the same method. Most of those were relaxed by a learned potential and then loosely by DFT, which in a few left the potential's cell as it was.", "The energies of the metals with a U, and of O₂, F₂ and Cl₂, each have a shift that is fitted to measured formation enthalpies.", "In our tests on fluorides of Cr and Co, the method favoured the metal's higher valence by about 0.2 eV per metal atom, which bears on the energy above the hull.", "The formation energy leaves out zero-point energy, which matters with so much hydrogen.", "A label such as F1 counts that element's sites, in the structure's order.", "The formation energy is relative to Mn's fitted energy, H₂ molecules and F₂'s fitted energy.", "Our list of phases has no other structure of this formula, so none was compared.", "In our tests on five chlorides and bromides, the gap in r²SCAN with a U was up to 1.5 eV too narrow. We have tested no fluoride, whose gap may be several eV too narrow.", "r²SCAN+U+rVV10 can choose the wrong magnetic order, or give one to a crystal that really has none."], "caution": "Some of these results are doubtful; see the notes after them.", "structure": {"cell": {"a": 9.71, "b": 8.416, "c": 4.724, "beta": 97.43}, "sites": [["Mn", "4e", 0, 0.1018, 0.25], ["H", "8f", 0.1333, 0.48, 0.8166], ["F", "8f", 0.1027, 0.0713, 0.6017], ["F", "8f", 0.1107, 0.2369, 0.1326], ["F", "8f", 0.1358, 0.4339, 0.6337]], "relaxed_in": "r²SCAN+U+rVV10 (U = 1.7 eV on Mn)", "before_relaxation": {"source": "a calculated one from the Alexandria database", "space_group": "C2/c", "cell": {"a": 10.104, "b": 8.834, "c": 4.814, "beta": 97.75}, "sites": [["Mn", "4e", 0, 0.0991, 0.25], ["H", "8f", 0.1344, 0.4842, 0.8228], ["F", "8f", 0.1004, 0.069, 0.6028], ["F", "8f", 0.1094, 0.2302, 0.1351], ["F", "8f", 0.1367, 0.4422, 0.6377]]}}, "values": {"formation_energy_eV_per_atom": -2.059, "energy_above_hull_meV_per_atom": 33, "band_gap_eV": 2.83, "gap_is_direct": false, "least_direct_gap_eV": 2.85, "density_g_per_cm3": 2.97, "volume_Å3_per_atom": 10.63, "magnetic_order": "ferromagnetic", "kind_of_order_is_decided_in_this_method": false, "net_moment_μB_per_formula_unit": 3.0, "dimensions_of_bonding": 1, "is_polar": false, "nearest_neighbours_Å": {"H–F": 0.95, "Mn–F": 1.71}, "neighbours": {"Mn": "6 F (2 at 1.71, 2 at 1.84 and 2 at 1.95 Å) [MnF₆ octahedron, uneven bonds, angles 79 to 96°]", "H": "1 F at 0.95 Å, facing 1 F at 1.66 Å (F–H···F 177°)", "F1": "2 Mn at 1.84 and 1.95 Å (101° apart)", "F2": "1 Mn at 1.71 Å", "F3": "1 H at 0.95 Å"}, "shortest_distances_of_other_pairs_Å": {"Mn–Mn": 2.92}, "lowest_mixture_of_other_formulas": [{"formula": "MnF4", "space_group": "I4_1/a", "share_of_atoms": 0.556, "formation_energy_eV_per_atom": -2.435, "structure_is_from": "the Materials Project"}, {"formula": "HF", "space_group": "Cmc2_1", "share_of_atoms": 0.444, "formation_energy_eV_per_atom": -1.664, "structure_is_from": "our own calculations"}], "energy_above_that_mixture_meV_per_atom": 33}, "notes_on_the_results": {"notes": ["DFT reaches this structure both by itself and after a learned potential has taken the relaxation's first steps. No distortion of lower symmetry was looked for, except any that an order of spins or orbitals brings, so the crystal may be unstable against one.", "Through its 6 F, Mn shares edges with 2 Mn.", "The strongest bonds, judged by their lengths, form chains and separate HF groups, and the shortest contact between those is H–F at 1.66 Å. That joins two of one kind of part, and not parts of different kinds. Between atoms other than H it is F–F at 2.61 Å.", "The magnetic order is undecided, since the lowest states are too close to rank with confidence.", "Occupations of the d shells' natural orbitals, out of 1 for each spin, with U = 1.7 eV on Mn: Mn, majority 0.99 × 3, 0.42, 0.38 and minority 0.30, 0.27, 0.17, 0.15, 0.14.", "The band gap is indirect, from the zone-boundary point k = (0.5, 0.5, 0) to a point near k = (0.16, 0, −0.18). Both edges of the gap belong to the majority spin. The least direct gap within one spin lies at the zone-boundary point k = (0.5, 0.5, 0). Here k is in the reciprocal axes of the conventional cell."]}, "run_times": {"relaxation_and_ground_state": ["The learned potential PET-OMat, first guess at the structure, which DFT may not use (18 atoms): 12 s on 4 vCPUs (AMD EPYC).", "r²SCAN+U+rVV10 single point, 6 runs (18 atoms, spin-polarised): from 9 s (32 k-points, light settings) to 17 s (40 k-points) on 4 vCPUs (Intel Xeon), summing to 73 s.", "r²SCAN+U+rVV10 single point, 9 runs (spin-polarised): from 5 s (18 atoms, 48 k-points) to 13 s (36 atoms, 24 k-points, light settings) on 16 vCPUs (Intel Xeon), summing to 84 s.", "r²SCAN+U+rVV10 relaxation, 5 runs (spin-polarised): from 8 s (18 atoms, 48 k-points, 2 steps) to 30 s (36 atoms, 112 k-points, 2 steps) on 16 vCPUs (Intel Xeon), summing to 95 s.", "r²SCAN+U+rVV10 single point (18 atoms, 30 k-points, light settings): 20 s on 4 vCPUs (Intel Xeon).", "r²SCAN+U+rVV10 single point with band energies, 2 runs (18 atoms, 224 k-points, spin-polarised): 14 s (bands at 35 k-points) and 22 s (bands at 123 k-points) on 16 vCPUs (Intel Xeon).", "Together these used 64 vCPU-minutes."]}}